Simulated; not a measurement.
{"conductor": "Ir (fcc)", "boundary": "Σ21 (4-21)[11-2] symmetric tilt boundary", "disorientation_deg": 44.4, "series": ["The resistance of grain boundaries in Ir (fcc): symmetric tilt about [11-2]", "The resistance of the Σ21 (4-21)[11-2] symmetric tilt boundary in cubic conductors"], "method": "Landauer transmission at zero bias between two semi-infinite perfect crystals, from plane-wave PAW DFT in our DFT code, in r²SCAN, PBEsol, LAK (the meta-GGA of Lebeda, Aschebrock and Kümmel) and PBEsol+SOC (with spin–orbit coupling), all on one structure. The junction's potential comes from a slab of 116 atoms, with about 15 Å or more of each crystal, k-points that span 38 Å or more, a Gaussian smearing of 0.1 eV and no search for lower electronic states. The program then solved that slab again with Fermi–Dirac occupations at 300 K, on k-points that it chose for an error of 1% in the resistance (110 inequivalent ones in r²SCAN, where the table of runs counts the first run's). Each crystal's potential comes from a bulk run of its own. The plane waves fade out smoothly around 570 eV in r²SCAN, 330 eV in PBEsol, 570 eV in LAK and 330 eV in PBEsol+SOC. The conductance per area, G, is averaged over the electrons' energies at 300 K, with the atoms at rest, and is summed over 466 inequivalent k-points in r²SCAN, which the program refined. With G₁ and G₂ the perfect crystals' ballistic conductances, the specific resistance is 1/G − (1/G₁ + 1/G₂)/2, a formula that takes the arriving electrons' directions to be randomised. 1 fΩ m² is 10⁻¹⁵ Ω m².", "structure_found_by": "The clean boundary is flat, ordered and at 0 K. 1,112 trials on interatomic potentials, ranked by the learned potential PET-MAD, proposed its forms. r²SCAN relaxed the best in a periodic bicrystal, whose boundaries are about 13 Å apart, and this is the lowest that ended soundly, or the simplest that ties with it. It was then set between two perfect crystals at r²SCAN's lattice, which were held at the offset of that bicrystal's grains, and r²SCAN relaxed the 19 Å between them again, in a slab with about 7 Å or more of each.", "tests": "On 15 ordered grain boundaries in 11 conductors, 25 Å of each crystal in the slab changed the resistance by at most 0.5%. Relaxing a region about 10 Å thicker around each of those boundaries changed its resistance by at most 2%. As a second code, SIESTA with TBtrans repeated 200 of our smaller ordered boundaries in PBEsol, on the same structures and by the same formula. Of those, 95 had a guest, and 183 were drawn at random. It gave no result on 2 more. Our DFT code's whole resistance differed from SIESTA's by a median 1.3%, and by at most 20%.", "lab_check": "This method missed its lab check. As a share of what measured polycrystals show for each boundary crossed, which is itself uncertain by up to twofold, the median resistance of clean coincidence boundaries was about 90% in Al, 20% in Cu and 20% in Ni. Against less certain measurements it was about 50% in Au and 80% in Mo. Aluminium's coherent twin resisted 9 times as much as in its one measurement, in each of two programs. Earlier studies by this method missed too, as real boundaries in bulk metals resisted more than the calculated ones.", "results": {"r²SCAN": {"specific_resistance_fOhm_m2": 0.597, "conductance_per_fOhm_m2": 0.9181, "perfect_crystal's_ballistic_conductance_per_fOhm_m2": 2.03, "percent_of_channels_reflected": 54.8, "program's_estimate_of_the_k_sum's_error_in_the_conductance_percent": 0.8}, "PBEsol": {"specific_resistance_fOhm_m2": 0.58, "conductance_per_fOhm_m2": 0.9355, "perfect_crystal's_ballistic_conductance_per_fOhm_m2": 2.05, "percent_of_channels_reflected": 54.3, "program's_estimate_of_the_k_sum's_error_in_the_conductance_percent": 0.7}, "LAK": {"specific_resistance_fOhm_m2": 0.632, "conductance_per_fOhm_m2": 0.8831, "perfect_crystal's_ballistic_conductance_per_fOhm_m2": 2.0, "percent_of_channels_reflected": 55.8, "program's_estimate_of_the_k_sum's_error_in_the_conductance_percent": 0.8}, "PBEsol+SOC": {"specific_resistance_fOhm_m2": 0.619, "conductance_per_fOhm_m2": 0.8808, "perfect_crystal's_ballistic_conductance_per_fOhm_m2": 1.94, "percent_of_channels_reflected": 54.6, "program's_estimate_of_the_k_sum's_error_in_the_conductance_percent": 0.9}}, "range_across_methods_as_percent_of_their_mean": 8.6, "resistivity_that_one_such_boundary_across_a_line_every_10_nm_would_add_uOhm_cm": {"r²SCAN": 5.97, "PBEsol": 5.8, "LAK": 6.32, "PBEsol+SOC": 6.19}, "copper_calculated_likewise": {"boundary": "Σ21 (4-21)[11-2] symmetric tilt boundary", "specific_resistance_fOhm_m2": {"r²SCAN": 0.105, "PBEsol": 0.104, "LAK": 0.108}, "this_boundary's_over_that": {"r²SCAN": 5.7, "PBEsol": 5.6, "LAK": 5.9}}, "the_boundary": {"about": "In r²SCAN, for the clean boundary in the periodic bicrystal. A bond joins atoms within 3.28 Å. An atom is disturbed if its neighbours lie, as a root mean square, over a tenth of the shortest bond from their places in either grain.", "lattice_constants_A": [3.845, 3.845, 3.845], "energy_J_m2": 1.758, "excess_volume_A3_per_A2": 0.35, "repeat's_area_A2": 33.9, "the_boundary's_plane_is": "a glide plane", "disturbed_atoms_per_nm2": 35.4, "net_bonds_missing_per_nm2": 29.5, "shortest_distances_A": {"bicrystal": {"Ir–Ir": 2.51}, "bulk": {"Ir–Ir": 2.72}}}, "its_electrons": {"method": "r²SCAN", "percent_reflected_at_0.15_eV_below_the_Fermi_level_at_it_and_0.15_eV_above": [55, 55, 54], "least_and_most_Bader_charge_e": {"between_the_crystals": {"Ir": [-0.03, 0.04]}, "in_the_lower_crystal": {"Ir": 0.0}}}, "structure": {"repeat_in_the_plane_A": [[4.7091, 0.0, 0.0], [0.0, 7.1933, 0.0]], "lower_crystal": {"fills_the_heights_below_A": 3.113, "vectors_A": [[-4.7091, 0.0, 0.0], [0.0, -7.1933, 0.0], [0.7849, -2.569, 0.4195]], "atoms_A": [["Ir", 1.177, 5.395, 6.26]]}, "atoms_between_A": [["Ir", 0.394, 1.806, 3.323], ["Ir", 1.177, 6.427, 3.749], ["Ir", 1.964, 3.859, 4.164], ["Ir", 2.747, 1.292, 4.577], ["Ir", 3.528, 5.908, 5.008], ["Ir", 4.319, 3.336, 5.423], ["Ir", 0.39, 0.773, 5.836], ["Ir", 1.169, 5.405, 6.265], ["Ir", 1.963, 2.834, 6.695], ["Ir", 2.744, 0.266, 7.087], ["Ir", 3.538, 4.884, 7.507], ["Ir", 4.337, 2.314, 7.942], ["Ir", 0.381, 6.944, 8.357], ["Ir", 1.178, 4.364, 8.77], ["Ir", 2.003, 1.797, 9.212], ["Ir", 2.701, 6.44, 9.587], ["Ir", 3.518, 3.853, 10.032], ["Ir", 4.347, 1.288, 10.467], ["Ir", 0.312, 5.886, 10.909], ["Ir", 1.179, 3.351, 11.257], ["Ir", 2.094, 0.728, 11.702], ["Ir", 2.634, 5.395, 11.97], ["Ir", 0.279, 1.798, 13.069], ["Ir", 4.449, 4.325, 13.337], ["Ir", 3.533, 6.947, 13.781], ["Ir", 2.666, 2.289, 14.129], ["Ir", 1.992, 4.885, 14.572], ["Ir", 1.164, 0.256, 15.006], ["Ir", 0.347, 2.844, 15.452], ["Ir", 4.357, 5.394, 15.826], ["Ir", 3.533, 0.767, 16.269], ["Ir", 2.735, 3.347, 16.681], ["Ir", 1.983, 5.91, 17.096], ["Ir", 1.183, 1.288, 17.531], ["Ir", 0.389, 3.862, 17.952], ["Ir", 4.317, 6.431, 18.343], ["Ir", 3.524, 1.809, 18.774], ["Ir", 2.745, 4.369, 19.202], ["Ir", 1.964, 6.933, 19.615], ["Ir", 1.174, 2.312, 20.03], ["Ir", 0.392, 4.889, 20.461], ["Ir", 4.318, 0.262, 20.874], ["Ir", 3.532, 2.831, 21.289], ["Ir", 2.748, 5.402, 21.716]], "upper_crystal": {"fills_the_heights_above_A": 21.925, "vectors_A": [[4.7091, 0.0, 0.0], [0.0, 7.1933, 0.0], [-0.7849, 2.569, 0.4195]], "atoms_A": [["Ir", 3.532, 1.798, 18.779]]}}, "run_times": ["r²SCAN relaxation between two leads, in our DFT code (78 atoms): 15 s on one H200.", "r²SCAN transmission in our DFT code (116 atoms): 314 s on one H200.", "PBEsol transmission in our DFT code (116 atoms): 171 s on one H200.", "LAK transmission in our DFT code (116 atoms): 290 s on one H200.", "PBEsol+SOC transmission in our DFT code (116 atoms): 1,252 s on one H200."]}